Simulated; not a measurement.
{"formula": "LaYRh2B2N2", "space_group": "P4mm", "property": "relaxed structure and formation energy", "method": {"name": "r²SCAN", "program": "dft", "known_error": "On compounds other than oxides and halides in our tests, it missed measured formation enthalpies by 0.06 eV per atom and volumes by 1.6% on average. Its competing phases and elements may have used any of our builds. Put on one zero, their energies agreed within 0.13 meV per atom in nine of ten, but about one magnetic run in fifty ended in another state."}, "notes": ["A learned potential took the relaxation's first steps, and DFT finished it. No distortion of lower symmetry was looked for, except any that an order of spins or orbitals brings, so the crystal may be unstable against one.", "The hull is built from a list of measured and predicted phases of these elements, in the same method. Most of those were relaxed by a learned potential and then loosely by DFT, which in a few left the potential's cell as it was.", "In our tests the cohesive energies of 22 transition metals missed by 0.4 eV per atom on average, and a compound carries its elements' errors in proportion.", "The states at the Fermi level are averaged over about 0.1 eV.", "A label such as B1 counts that element's sites, in the structure's order.", "Our list of phases has no other structure of this formula, so none was compared."], "structure": {"cell": {"a": 3.804, "c": 7.407}, "sites": [["La", "1a", 0, 0, 0], ["Y", "1b", 0.5, 0.5, 0.34], ["Rh", "2c", 0.5, 0, 0.6683], ["B", "1a", 0, 0, 0.5249], ["B", "1b", 0.5, 0.5, 0.822], ["N", "1a", 0, 0, 0.3272], ["N", "1b", 0.5, 0.5, 0.0223]], "relaxed_in": "r²SCAN", "before_relaxation": {"source": "a calculated one from the Open Quantum Materials Database", "space_group": "P4mm", "cell": {"a": 3.802, "c": 7.446}, "sites": [["La", "1a", 0, 0, 0], ["Y", "1b", 0.5, 0.5, 0.3392], ["Rh", "2c", 0.5, 0, 0.6684], ["B", "1a", 0, 0, 0.5223], ["B", "1b", 0.5, 0.5, 0.824], ["N", "1a", 0, 0, 0.3254], ["N", "1b", 0.5, 0.5, 0.0228]]}}, "values": {"formation_energy_eV_per_atom": -1.249, "energy_above_hull_meV_per_atom": 34, "cohesive_energy_eV_per_atom": 6.36, "band_gap_eV": 0.0, "states_at_fermi_level_per_eV_per_atom": 0.21, "unenhanced_sommerfeld_coefficient_mJ_per_K2_per_mol_of_atoms": 0.51, "density_g_per_cm3": 7.49, "volume_Å3_per_atom": 13.39, "magnetic_order": "none", "dimensions_of_bonding": 3, "is_polar": true, "nearest_neighbours_Å": {"B–N": 1.46, "Rh–B": 2.18, "Y–N": 2.35, "La–N": 2.42}, "neighbours": {"La": "5 N (1 at 2.42 and 4 at 2.69 Å), 5 B (4 at 3.00 and 1 at 3.52 Å), 4 Rh at 3.11 Å, 4 Y at 3.68 Å and 4 La at 3.80 Å [1 more B at 3.89 Å]", "Y": "5 N (1 at 2.35 and 4 at 2.69 Å), 5 B (4 at 3.02 and 1 at 3.57 Å), 4 Rh at 3.09 Å and 4 La at 3.68 Å [1 more B at 3.84 Å]", "Rh": "4 B (2 at 2.18 and 2 at 2.22 Å), 4 Rh at 2.69 Å, 2 Y at 3.09 Å and 2 La at 3.11 Å [RhB₄ tetrahedron, angles 104 to 122°]", "B1 and B2": "1 N at 1.46 to 1.48 Å and 4 Rh at 2.18 to 2.22 Å", "N1": "1 B at 1.46 Å, 1 La at 2.42 Å and 4 Y at 2.69 Å", "N2": "1 B at 1.48 Å, 1 Y at 2.35 Å and 4 La at 2.69 Å"}, "shortest_distances_of_other_pairs_Å": {"Y–Y": 3.8}, "lowest_mixture_of_other_formulas": [{"formula": "LaRh2B2N", "space_group": "I4/mmm", "share_of_atoms": 0.75, "formation_energy_eV_per_atom": -1.057, "structure_is_by_analogy": true}, {"formula": "YN", "space_group": "Fm-3m", "share_of_atoms": 0.25, "formation_energy_eV_per_atom": -1.959, "structure_is_from": "the Materials Project"}], "energy_above_that_mixture_meV_per_atom": 34}, "notes_on_the_results": {"notes": ["Through its 5 N, La shares edges with 4 La and 4 Y, and corners with 4 La (La–N–La 173°). Through its 5 N, Y shares edges with 4 La and 4 Y, and corners with 4 Y (Y–N–Y 176°). That count leaves out Rh and B.", "The formation energy is relative to double hcp La, hcp Y (ferromagnetic in r²SCAN, unlike the real metal; the moments lower that metal by about 40 meV per Y atom), fcc Rh, α-rhombohedral B and N₂ molecules.", "No lower state came from starting with parallel spins.", "Its electrons could fill whole bands, but these overlap the next by at least 1.46 eV."]}, "run_times": {"relaxation_and_ground_state": ["The learned potential PET-MAD, first guess at the structure, which DFT may not use (8 atoms): 12 s on 4 vCPUs (AMD EPYC).", "r²SCAN single point, 5 runs (8 atoms): from 10 s (100 k-points, spin-polarised) to 17 s (810 k-points) on 4 vCPUs (AMD EPYC), summing to 66 s.", "r²SCAN relaxation (8 atoms, 384 k-points, 6 steps): 28 s on 4 vCPUs (AMD EPYC).", "r²SCAN relaxation (8 atoms, 810 k-points, 4 steps): 11 s on 16 vCPUs (AMD EPYC).", "r²SCAN single point with band energies (8 atoms, 400 k-points, bands at 205 k-points): 19 s on 4 vCPUs (AMD EPYC).", "Together these used 11 vCPU-minutes."]}}